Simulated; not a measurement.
{"formula": "Sc5IrGa4", "space_group": "P4/mmm", "property": "Mössbauer parameters", "of": {"nucleus": "193Ir"}, "method": {"name": "r²SCAN", "program": "dft", "known_error": "These runs use's own PAW data, which differ from the ground state's."}, "notes": ["Spin–orbit coupling is left out, which can move the gradients at and beside Ir. In our tests it moved some heavy elements' by next to nothing, and Bi's in Bi₂Se₃ by over half."], "structure": {"cell": {"a": 3.31, "c": 16.63}, "sites": [["Sc", "1a", 0, 0, 0], ["Sc", "2g", 0, 0, 0.2051], ["Sc", "2g", 0, 0, 0.4075], ["Ir", "1d", 0.5, 0.5, 0.5], ["Ga", "2h", 0.5, 0.5, 0.1026], ["Ga", "2h", 0.5, 0.5, 0.3065]], "relaxed_in": "r²SCAN", "starting_structure": "a calculated one from the Alexandria database"}, "values": {"sites": {"Ir": {"isomer_shift_mm_per_s": 1.32, "quadrupole_splitting_mm_per_s": -1.02, "Vzz_1e21_V_per_m2": -6.59, "asymmetry": 0, "Vzz_axis": "along c"}}}, "ground_state": {"method": "r²SCAN", "program": "dft", "energy_above_hull_meV_per_atom": 34, "magnetic_order": "none"}, "notes_on_the_results": {"notes": ["The parameters are for atoms at rest. Velocities are for the γ ray of 73 keV. The splitting has the sign of eQVzz, for the ground level's tabulated quadrupole moment Q of +751 mb (Stone, IAEA, INDC(NDS)-0833, 2021).", "By Löwdin's projections in the DFT code, Ir's d orbitals hold 8.09 electrons, and dxy + dx²−y² − (dxz + dyz)/2 − dz² is +0.01, with z along the axis of Vzz. These counts move charge from anions to cations, so they compare only between sites with like neighbours, and to about 0.03 electron. A positive imbalance makes Vzz more positive, but uneven p orbitals, which aren't counted, often outweigh it.", "The isomer shift is against Ir metal, from the density at the nucleus by a straight line that is fitted to the measured shifts of 7 sites. So few sites make the known error itself unsure, and five of them are complex ions, which we calculated in salts of our own choice."]}, "run_times": {"this_property": ["r²SCAN single point with electric field gradients (10 atoms, 2,166 k-points): 74 s on 4 vCPUs (Intel Xeon).", "r²SCAN single point with electric field gradients on a coarser k-mesh as a check (10 atoms, 1,024 k-points): 30 s on 4 vCPUs (Intel Xeon).", "r²SCAN single point (10 atoms, 484 k-points): 24 s on 4 vCPUs (AMD EPYC).", "Together these used 8.5 vCPU-minutes."]}}